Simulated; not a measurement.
{"formula": "LiTlCeSe3", "space_group": "P2_1/m", "property": "electric field gradients and quadrupole couplings", "method": {"name": "r²SCAN+rVV10", "program": "dft", "known_error": "In our tests on 74 crystals, 83 quadrupole couplings of various elements lay typically 10% from the measured ones, and within 25% four times in five, though small ones can be far off."}, "notes": ["The gradients are for atoms at rest. Vzz is the tensor's principal value of largest size. A coupling is the size of eQVzz/h, for the isotope's tabulated quadrupole moment Q (Stone, IAEA, INDC(NDS)-0833, 2021). A site's number counts its element's sites in the structure's order.", "Spin–orbit coupling is left out, which can move the gradients at and beside Tl and Ce. In our tests it moved some heavy elements' by next to nothing, and Bi's in Bi₂Se₃ by over half.", "We haven't compared a gradient at Tl with measurement, so the known error doesn't cover it.", "The remaining notes are on the crystal's structure and ground state.", "r²SCAN leaves the 4f electron of trivalent Ce at the Fermi level, which can make an insulator a metal. A partly filled 4f shell has several states in r²SCAN, and a calculation can end in one that is up to 0.1 eV per atom above the lowest.", "Without spin–orbit coupling, a narrow gap in r²SCAN+rVV10 of a compound of Sb, Te, Hg or Tl can be too wide as well as too narrow."], "caution": "Some of these results are doubtful; see the notes after them.", "values": {"sites": {"Li": {"Vzz_1e21_V_per_m2": 0.045, "asymmetry": 0.68, "Vzz_axis": "at 67° to its shortest bond (to Se)", "isotope": "7Li", "quadrupole_coupling_size_MHz": 0.044, "highest_NQR_line_MHz": 0.024}, "Tl": {"Vzz_1e21_V_per_m2": 4.4, "asymmetry": 0.91}, "Ce": {"Vzz_1e21_V_per_m2": null}, "Se1": {"Vzz_1e21_V_per_m2": -2.11, "asymmetry": 0.82}, "Se2": {"Vzz_1e21_V_per_m2": 3.28, "asymmetry": 0.72}, "Se3": {"Vzz_1e21_V_per_m2": -1.79, "asymmetry": 0.85}}}, "structure": {"cell": {"a": 8.78, "b": 4.262, "c": 9.196, "beta": 102.9}, "sites": [["Li", "2e", 0.0796, 0.25, 0.0913], ["Tl", "2e", 0.1934, 0.25, 0.7465], ["Ce", "2e", 0.6761, 0.25, 0.6609], ["Se", "2e", 0.1212, 0.25, 0.3748], ["Se", "2e", 0.5483, 0.25, 0.3396], ["Se", "2e", 0.7896, 0.25, 0.9663]], "relaxed_in": "r²SCAN+rVV10", "starting_structure": "a calculated one from the Alexandria database"}, "ground_state": {"method": "r²SCAN+rVV10", "program": "dft", "energy_above_hull_meV_per_atom": 67, "magnetic_order": "none"}, "notes_on_the_results": {"notes": ["In 10²¹ V/m², Vzz comes out as +7.48 (asymmetry 0.18) at Ce. That isn't given as a value, since the f shell may be partly filled, and this calculation can't be relied on for which of its orbitals are filled.", "Where the asymmetry is near 1, Vzz's sign and axis say little.", "The remaining notes are on the crystal's structure and ground state.", "Its Ce comes out tetravalent, with no moment, which is doubtful in a compound without N, O, F or Cl: in our tests Ce was trivalent in all 30 such compounds that had a gap and a measured structure, though most of their formulas ask for that. So the real crystal, if it exists, may have moments on Ce, and then a narrower gap or none, whatever the method's usual error."]}, "run_times": {"this_property": ["r²SCAN+rVV10 single point with electric field gradients (12 atoms, 120 k-points): 34 s on 16 vCPUs (Intel Xeon)."]}}